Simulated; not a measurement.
{"formula": "Ba3SrS4", "space_group": "Cmmm", "property": "band gap", "method": {"name": "HSE06, without phonons or spin–orbit coupling, but for the values that name the coupling", "program": "dft", "known_error": "In our tests on 150 semiconductors to which it gave 1 to 4 eV, HSE06 missed the measured gap by 0.3 eV on average, and was up to about 1 eV too narrow in ionic ones."}, "notes": ["Coordinates of k are in the reciprocal axes of the conventional cell."], "values": {"band_gap_eV": 3.13, "gap_type": "indirect, but nearly direct", "valence_top_at": "Γ", "conduction_bottom_at": "zone-boundary point k = (0, 1, 0.5)", "least_direct_gap_eV": 3.15, "least_direct_gap_at": "Γ", "band_gap_with_spin_orbit_eV": 3.08}, "structure": {"cell": {"a": 8.916, "b": 12.602, "c": 4.456}, "sites": [["Ba", "2a", 0, 0, 0], ["Ba", "4f", 0.25, 0.25, 0.5], ["Sr", "2b", 0.5, 0, 0], ["S", "4h", 0.2591, 0, 0.5], ["S", "4i", 0, 0.255, 0]], "relaxed_in": "r²SCAN+rVV10", "starting_structure": "a calculated one from the Alexandria database"}, "ground_state": {"method": "r²SCAN+rVV10", "program": "dft", "energy_above_hull_meV_per_atom": 15, "band_gap_eV": 2.52, "magnetic_order": "none"}, "notes_on_the_results": {"notes": ["The gap with spin–orbit coupling is HSE06's, less the 0.05 eV that the coupling takes from the gap in r²SCAN on this structure."]}, "run_times": {"this_property": ["HSE06 single point with band energies (8 atoms, 45 k-points, bands at 5 k-points): 17 s on 16 vCPUs (AMD EPYC).", "r²SCAN single point, 2 runs (8 atoms): 7 s (45 k-points) and 9 s (144 k-points) on 4 vCPUs (AMD EPYC).", "r²SCAN single point with band energies, 2 runs (8 atoms, 45 k-points): 13 s (bands at 63 k-points) and 22 s (bands at 16 k-points) on 4 vCPUs (AMD EPYC).", "r²SCAN+SOC single point with band energies (8 atoms, 45 k-points, with a search for the band edges over many further k-points): 9 s on 16 vCPUs (AMD EPYC).", "Together these used 10 vCPU-minutes.", "Of these, the runs added for a study of the band edges with spin–orbit coupling (methods run: r²SCAN, r²SCAN+SOC) used 5.8 vCPU-minutes.", "A calculation may also rest on runs that weren't added for it."]}}